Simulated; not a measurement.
{"formula": "Sn4Sb3Se", "space_group": "Cmmm", "property": "relaxed structure and formation energy", "method": {"name": "r²SCAN+rVV10", "program": "dft"}, "notes": ["A learned potential took the relaxation's first steps, and DFT finished it. No distortion of lower symmetry was looked for, except any that an order of spins or orbitals brings, so the crystal may be unstable against one.", "The values with spin–orbit coupling rest on a further run, with no atom moved. All the others leave it out.", "The hull is built from a list of measured and predicted phases of these elements, in the same method. Most of those were relaxed by a learned potential and then loosely by DFT, which in a few left the potential's cell as it was.", "The states at the Fermi level are averaged over about 0.1 eV.", "A label such as Sn1 counts that element's sites, in the structure's order.", "The formation energy is relative to grey Sn, rhombohedral Sb and trigonal Se.", "Our list of phases has no other structure of this formula, so none was compared."], "values": {"formation_energy_eV_per_atom": -0.092, "energy_above_hull_meV_per_atom": 38, "cohesive_energy_eV_per_atom": 3.21, "band_gap_eV": 0.0, "states_at_fermi_level_per_eV_per_atom": 0.36, "unenhanced_sommerfeld_coefficient_mJ_per_K2_per_mol_of_atoms": 0.84, "density_g_per_cm3": 6.85, "volume_Å3_per_atom": 27.87, "magnetic_order": "none", "formation_energy_with_spin_orbit_eV_per_atom": -0.089, "band_gap_with_spin_orbit_eV": 0.0, "states_at_fermi_level_with_spin_orbit_per_eV_per_atom": 0.36, "dimensions_of_bonding": 3, "is_polar": false, "nearest_neighbours_Å": {"Sn–Se": 3.02, "Sn–Sb": 3.03}, "neighbours": {"Sn1": "2 Se at 3.02 Å and 4 Sb at 3.04 Å", "Sn2": "5 Sb at 3.03 Å and 1 Se at 3.05 Å", "Sb1": "6 Sn (2 at 3.03 and 4 at 3.04 Å) [octahedron]", "Sb2": "6 Sn (4 at 3.03 and 2 at 3.04 Å) [octahedron]", "Se": "6 Sn (4 at 3.02 and 2 at 3.05 Å) [SeSn₆ octahedron]"}, "lowest_mixture_of_other_formulas": [{"formula": "SnSb", "space_group": "C2/m", "share_of_atoms": 0.75, "formation_energy_eV_per_atom": -0.014, "structure_is_by_analogy": true}, {"formula": "SnSe", "space_group": "Pnma", "share_of_atoms": 0.25, "formation_energy_eV_per_atom": -0.478, "structure_is_from": "the Materials Project"}], "energy_above_that_mixture_meV_per_atom": 38}, "structure": {"cell": {"a": 8.582, "b": 12.158, "c": 4.273}, "sites": [["Sn", "4g", 0.2483, 0, 0], ["Sn", "4j", 0, 0.2512, 0.5], ["Sb", "2c", 0.5, 0, 0.5], ["Sb", "4e", 0.25, 0.25, 0], ["Se", "2d", 0, 0, 0.5]], "relaxed_in": "r²SCAN+rVV10", "before_relaxation": {"source": "a calculated one from the Alexandria database", "space_group": "Cmmm", "cell": {"a": 8.651, "b": 12.334, "c": 4.339}, "sites": [["Sn", "4g", 0.2486, 0, 0], ["Sn", "4j", 0, 0.25, 0.5], ["Sb", "2c", 0.5, 0, 0.5], ["Sb", "4e", 0.25, 0.25, 0], ["Se", "2d", 0, 0, 0.5]]}}, "notes_on_the_results": {"notes": ["No moments survive from a start with parallel spins."], "on_the_method": {"known_error": "On compounds with a large volume per atom in our tests, it missed measured formation enthalpies by 0.06 eV per atom and volumes by 1.7% on average. Its competing phases and elements may have used any of our builds. Put on one zero, their energies agreed within 0.13 meV per atom in nine of ten, but about one magnetic run in fifty ended in another state."}}, "run_times": {"relaxation_and_ground_state": ["The learned potential PET-MAD, first guess at the structure, which DFT may not use (8 atoms): 10 s on 4 vCPUs (AMD EPYC).", "r²SCAN+rVV10 single point, 4 runs (8 atoms): from 7 s (128 k-points, light settings) to 21 s (384 k-points) on 4 vCPUs, summing to 55 s.", "r²SCAN+rVV10 relaxation, 2 runs (8 atoms): 11 s (180 k-points, 6 steps) and 12 s (384 k-points, 4 steps) on 16 vCPUs (AMD EPYC).", "r²SCAN+rVV10 single point with band energies (8 atoms, 224 k-points, bands at 168 k-points): 9 s on 16 vCPUs (AMD EPYC).", "r²SCAN+rVV10 single point with density of states (8 atoms, 105 k-points, 840-point k-mesh for the density of states): 8 s on 16 vCPUs (AMD EPYC).", "r²SCAN+rVV10+SOC single point with density of states (8 atoms, 105 k-points, 840-point k-mesh for the density of states): 26 s on 16 vCPUs (AMD EPYC).", "Together these used 22 vCPU-minutes."]}}